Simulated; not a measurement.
{"formula": "LiTiCoH6", "space_group": "F-43m", "property": "effective masses", "method": {"name": "r²SCAN without spin–orbit coupling or phonons, as the bare bands' conductivity masses, averaged over each edge's carriers at 300 K", "program": "The DFT code and BoltzTraP2 26.3.1", "known_error": "Our tests don't cover masses that fail their checks, or that are from a gap under 0.1 eV."}, "notes": ["Carrier masses, by BoltzTraP2 on the DFT code's bands in r²SCAN without spin–orbit coupling, whose gap is 0.09 eV. They are averaged over the carriers in all of a band edge's valleys at 300 K, with one relaxation time. Below, k is in the reciprocal axes of the conventional cell. The figures in these notes are only a guide, and aren't given as values.", "The remaining notes are on the crystal's structure and ground state.", "r²SCAN can choose the wrong magnetic order, or give one to a crystal that really has none.", "r²SCAN puts the magnetic metals Cr, Fe and Co too low in energy beside many of their compounds, so this crystal's energy above the hull may be too high."], "caution": "Some of these results are doubtful; see the notes after them.", "structure": {"cell": {"a": 6.21}, "sites": [["Li", "4a", 0, 0, 0], ["Ti", "4b", 0.5, 0.5, 0.5], ["Co", "4c", 0.25, 0.25, 0.25], ["H", "24g", 0.4989, 0.25, 0.25]], "relaxed_in": "r²SCAN", "starting_structure": "a calculated one, made by putting other elements into a structure from the Materials Project or the Crystallography Open Database and relaxing it with the learned potential PET-OMat"}, "values": {"electron_mass_mₑ": null, "hole_mass_mₑ": null}, "ground_state": {"method": "r²SCAN", "program": "dft", "energy_above_hull_meV_per_atom": 46, "magnetic_order": "ferromagnetic"}, "notes_on_the_results": {"notes": ["Electrons, whose edge lies at a point near k = (0.62, 0.62, 0.01): 1.59 mₑ in all directions. Their density-of-states mass, that of one band with both spins which would hold as many carriers as all their valleys do, is 7.31 mₑ. At the edge's own wavevector, the next band of its spin lies 0.42 eV higher. Among the states within 0.1 eV of the edge, that vertical distance falls to about 0.15 eV. The other spin's edge lies about 0.08 eV higher.", "Holes, whose edge lies at L: 1.16 mₑ in all directions. Their density-of-states mass, that of one band with both spins which would hold as many carriers as all their valleys do, is 7.32 mₑ. Two bands of one spin meet at the edge, to within 5 meV. The other spin's edge lies about 2.45 eV lower.", "With a gap under 0.1 eV the masses are unsure, since a slight error in the levels could close it, or change a light mass greatly.", "The remaining notes are on the crystal's structure and ground state.", "Calculated moments can open a gap as narrow as this crystal's in one that is really a metal, as r²SCAN's do in TaSe₂, though a real gap may also be wider."]}, "run_times": {"this_property": ["r²SCAN single point with band energies, 2 runs (9 atoms, 9×9×9 k-mesh, spin-polarised): 9 s (bands at 1 k-point) and 13 s (bands at 45 k-points) on 4 vCPUs (Intel Xeon).", "r²SCAN single point with band energies, 5 runs (9 atoms, 9×9×9 k-mesh, spin-polarised): from 6 s (bands at 258 k-points) to 15 s (bands at 320 k-points) on 16 vCPUs (Intel Xeon), summing to 49 s.", "BoltzTraP2, band interpolation and Boltzmann transport (9 atoms, 5 bands, 733 irreducible k-points): 49 s on 4 vCPUs (AMD EPYC).", "Together these used 18 vCPU-minutes."]}}